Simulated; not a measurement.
{"material": "amorphous Ge₄₀Si₂₃S₃₇", "family": "infrared chalcogenide glasses", "design": {"base": "Ge", "second": "S", "second_percent": 37, "third": "Si", "third_percent": 23, "fourth": null, "fourth_percent": 0}, "nominal_atomic_percent": {"Ge": 40.0, "S": 37.0, "Si": 23.0}, "method": "One cell of this glass, which learned potentials quenched from the melt and DFT then relaxed. One cell's values scatter about the glass's. The melts were cooled under a load, which was chosen to bring six trial glasses near their measured densities. So fast a quench leaves more disorder than a real glass has, and the composition may really crystallise or unmix. VASP then calculated the cells in r²SCAN+rVV10 at one k-point, without spin. A cell counts as relaxed if no force is over 0.15 eV/Å. A learned potential proposes how the ions follow a strain or a field, and directions in which it slides are pinned. That can leave one cell's modulus a fifth too high. The moduli are Voigt's averages, an upper bound. Neighbours are counted within 0.4 Å of the sum of their covalent radii but not across four-membered rings, and their means are over the atoms. The mean bond length averages each kind of bond's median. The formation energy is from the elements' crystals and molecules, whose runs had their own cutoff and k-meshes, with no correction. The electrons' responses are plain r²SCAN's. The spectrum is of independent electrons on a finer mesh, with the empty bands raised by HSE06's shift. Tauc's line is fitted where α is 100,000 to 400,000 per cm. The index is at 1550 nm, from that spectrum alone. The index leaves out the defects' absorption, below the Tauc gap or under 0.25 eV in r²SCAN. A nearly gapless cell's index can be a fifth from the others'.", "check_against_measurements": {"summary": "Against measurements on chalcogenide films and glasses, this method's mean error, and its root-mean-square error in a change, were: density 3% low and 4% (32 cases, and 1 with no value); Young's modulus 14% low and 20% (32 cases); index 7% high and 11% (18 cases); dielectric constant κ 4% high and 24% (8 cases, and 2 with no value); Tauc gap 22% low and 29% (27 cases). Over amorphous materials of all sorts, they were 1% high and 2% for 50 bond lengths, and 1% high and 13% for 53 coordination numbers. Between like materials the Tauc gap did no better than predicting no change. There were too few cases to judge dielectric constant κ. No formation energy or thermal conductivity was compared.", "properties": {"density": {"bar": "met", "least_change_taken_as_resolved": "10%"}, "Young's modulus": {"bar": "missed, with an error in a change of 20%, against a bar of 13% and 44% for predicting no change", "least_change_taken_as_resolved": "22%"}, "refractive index": {"bar": "missed, with an error in a change of 11%, against a bar of 3.5% and 22% for predicting no change", "least_change_taken_as_resolved": "13%"}, "mean bond length": {"bar": "missed, with an error in a change of 2.7% among films, against a bar of 2% and 22% for predicting no change", "least_change_taken_as_resolved": "4%"}, "mean coordination number": {"bar": "missed, with an error in a change of 13% (15% among films), against a bar of 10% and 69% for predicting no change", "least_change_taken_as_resolved": "17%"}}, "failed": {"Tauc gap, between like materials": "an error in a change of 29%, against a bar of 9% and 24% for predicting no change"}}, "atoms_in_the_cell": {"Ge": 40, "S": 37, "Si": 23}, "density_g_per_cm3": 3.298, "youngs_modulus_gpa": 49.09, "mean_coordination": 3.22, "mean_bond_length_angstrom": 2.327, "formation_energy_ev_per_atom": -0.167, "refractive_index": 3.202, "tauc_gap_ev": 1.095, "bulk_modulus_gpa": 30.631, "shear_modulus_gpa": 19.908, "hse06_gap_between_levels_at_gamma_ev": 0.632, "failures": ["It gave no response to a field. Its ε∞ was very uneven or far too large, as a level in the gap can make it, and is left out."], "structure_from_the_learned_potential": {"cubic_cell_side_angstrom": 13.321, "positions_angstrom": {"Ge": [[6.27, 11.309, 2.435], [2.487, 0.555, 1.711], [6.836, 3.952, 10.702], [6.372, 10.339, 0.169], [6.395, 6.157, 5.504], [4.847, 0.484, 11.968], [12.265, 3.879, 12.909], [7.812, 0.687, 10.051], [10.59, 1.85, 13.063], [5.642, 8.973, 8.417], [5.166, 6.858, 9.58], [8.622, 0.335, 12.289], [6.633, 1.118, 0.185], [4.578, 7.639, 11.838], [12.528, 0.398, 0.261], [2.573, 3.945, 0.542], [11.616, 6.222, 12.348], [11.15, 9.875, 9.897], [2.789, 6.394, 13.084], [1.433, 9.334, 8.083], [10.099, 10.253, 7.65], [0.775, 1.343, 11.964], [6.464, 7.823, 0.076], [7.842, 10.007, 8.68], [4.282, 11.426, 12.758], [3.556, 10.177, 9.093], [4.273, 1.475, 3.059], [2.966, 1.671, 12.895], [10.148, 10.777, 0.471], [5.632, 1.829, 9.871], [13.208, 8.408, 10.013], [7.51, 1.385, 4.218], [0.179, 5.345, 3.349], [1.444, 8.444, 11.981], [8.317, 11.183, 12.33], [7.913, 7.35, 11.362], [7.415, 5.921, 9.241], [4.444, 3.75, 2.15], [0.219, 1.315, 2.382], [9.665, 12.724, 7.263]], "S": [[13.195, 7.405, 2.372], [7.967, 2.602, 7.299], [10.064, 5.102, 7.076], [6.005, 12.676, 6.906], [5.778, 4.775, 12.535], [10.95, 2.723, 9.206], [4.196, 10.734, 3.137], [3.32, 12.406, 9.11], [6.4, 6.872, 3.3], [7.957, 3.601, 3.993], [1.953, 8.633, 5.938], [10.066, 8.704, 1.281], [2.727, 12.779, 5.603], [11.718, 11.95, 10.647], [9.195, 7.577, 4.98], [0.264, 3.335, 11.163], [1.796, 2.788, 4.944], [12.261, 7.65, 6.007], [4.682, 2.499, 6.635], [9.903, 2.283, 1.845], [5.413, 8.439, 6.192], [9.444, 0.067, 5.007], [0.189, 4.427, 7.546], [3.21, 7.267, 1.902], [11.207, 10.48, 4.253], [7.615, 10.423, 4.093], [9.125, 5.736, 1.372], [8.935, 3.789, 11.714], [12.12, 6.443, 10.119], [0.353, 11.283, 7.526], [1.184, 10.424, 1.902], [11.298, 4.837, 3.914], [11.925, 2.053, 5.957], [3.827, 5.669, 5.111], [3.246, 6.454, 8.318], [1.28, 1.347, 8.254], [9.693, 12.414, 1.985]], "Si": [[7.557, 12.318, 8.347], [10.803, 6.195, 5.4], [6.314, 0.392, 2.422], [3.399, 9.679, 11.391], [9.394, 11.527, 3.844], [10.65, 9.002, 5.691], [6.349, 3.418, 0.742], [11.545, 3.626, 7.377], [9.397, 1.463, 8.51], [12.157, 11.539, 12.713], [6.471, 1.362, 6.39], [0.163, 9.765, 0.12], [12.031, 7.998, 0.734], [9.277, 5.75, 12.521], [3.542, 7.369, 6.426], [1.907, 12.739, 7.573], [3.0, 11.546, 1.522], [3.431, 1.446, 5.244], [8.881, 9.469, 10.756], [0.382, 3.64, 1.539], [4.498, 5.996, 3.004], [8.39, 3.785, 1.85], [0.564, 2.533, 6.635]]}}, "structure_relaxed_by_dft": {"cubic_cell_side_angstrom": 13.361, "positions_angstrom": {"Ge": [[6.319, 11.321, 2.462], [2.668, 0.422, 1.735], [6.873, 4.001, 10.62], [6.402, 10.272, 0.227], [6.368, 6.129, 5.609], [4.822, 0.465, 12.092], [12.322, 3.941, 12.923], [7.697, 0.655, 10.056], [10.526, 2.013, 13.012], [5.648, 9.002, 8.457], [5.231, 6.877, 9.606], [8.603, 0.333, 12.281], [6.657, 1.13, 0.218], [4.736, 7.726, 11.877], [12.412, 0.44, 0.034], [2.593, 4.058, 0.532], [11.701, 6.279, 12.413], [11.162, 9.913, 9.871], [2.894, 6.483, 13.079], [1.431, 9.373, 8.099], [10.129, 10.282, 7.621], [0.741, 1.439, 11.913], [6.532, 7.729, 0.192], [7.885, 9.98, 8.691], [4.343, 11.401, 12.8], [3.548, 10.192, 9.114], [4.355, 1.507, 3.097], [2.926, 1.756, 12.929], [10.18, 10.827, 0.448], [5.556, 1.896, 9.947], [13.21, 8.45, 10.014], [7.53, 1.388, 4.254], [0.178, 5.423, 3.535], [1.437, 8.48, 11.962], [8.321, 11.198, 12.381], [7.942, 7.346, 11.402], [7.508, 5.986, 9.214], [4.481, 3.789, 2.132], [0.527, 1.49, 1.703], [9.672, 12.769, 7.308]], "S": [[13.185, 7.475, 2.474], [8.013, 2.615, 7.291], [10.092, 5.098, 7.179], [6.03, 12.681, 6.914], [5.681, 4.697, 12.481], [10.913, 2.725, 9.317], [4.221, 10.779, 3.184], [3.285, 12.428, 9.192], [6.383, 6.861, 3.365], [7.918, 3.611, 3.967], [1.947, 8.654, 5.966], [10.124, 8.747, 1.236], [2.783, 12.783, 5.649], [11.812, 11.966, 10.643], [9.215, 7.564, 5.015], [0.314, 3.48, 11.158], [1.743, 2.691, 4.952], [12.269, 7.617, 6.095], [4.708, 2.474, 6.653], [9.923, 2.336, 1.812], [5.412, 8.426, 6.225], [9.495, 0.038, 5.026], [0.19, 4.414, 7.634], [3.144, 7.231, 1.949], [11.239, 10.471, 4.269], [7.67, 10.417, 4.104], [9.165, 5.784, 1.408], [8.917, 3.846, 11.821], [12.122, 6.482, 10.163], [0.341, 11.323, 7.549], [1.175, 10.455, 1.896], [11.299, 4.839, 3.969], [11.929, 2.061, 6.069], [3.811, 5.654, 5.152], [3.23, 6.5, 8.371], [1.309, 1.342, 8.281], [9.756, 12.452, 2.002]], "Si": [[7.562, 12.309, 8.374], [10.806, 6.166, 5.474], [6.392, 0.363, 2.45], [3.435, 9.668, 11.42], [9.44, 11.54, 3.853], [10.682, 8.974, 5.695], [6.38, 3.454, 0.691], [11.57, 3.628, 7.494], [9.365, 1.47, 8.567], [12.202, 11.532, 12.71], [6.512, 1.336, 6.426], [0.194, 9.788, 0.09], [12.112, 8.034, 0.776], [9.347, 5.813, 12.598], [3.527, 7.378, 6.47], [1.916, 12.765, 7.608], [3.05, 11.441, 1.502], [3.431, 1.425, 5.281], [8.906, 9.48, 10.79], [0.377, 3.881, 1.544], [4.478, 6.015, 3.059], [8.405, 3.831, 1.831], [0.54, 2.533, 6.689]]}}, "run_times": ["melt and quench on a learned NEP in LAMMPS, and an anneal on PET-MAD-S 1.6, 6 runs (100 atoms): 1,095 to 1,325 s each on 4 vCPUs (AMD EPYC).", "r²SCAN+rVV10 relaxation in VASP, 6 runs (100 atoms): 246 to 749 s each on 16 vCPUs (AMD EPYC, Intel Xeon).", "r²SCAN response to a field in VASP, 4 runs (100 atoms): 1,038 to 2,689 s each on 16 vCPUs (AMD EPYC, Intel Xeon).", "r²SCAN+rVV10 force constants in VASP, 4 runs (100 atoms): 375 to 799 s each on 16 vCPUs (AMD EPYC, Intel Xeon).", "r²SCAN+rVV10 elastic constants in VASP, 6 runs (100 atoms): 681 to 1,419 s each on 16 vCPUs (AMD EPYC).", "HSE06 levels in VASP, 4 runs (100 atoms): 96 to 146 s each on 16 vCPUs (AMD EPYC, Intel Xeon).", "r²SCAN optical spectrum in VASP, 4 runs (100 atoms): 305 to 348 s each on 16 vCPUs (Intel Xeon)."]}